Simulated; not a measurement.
{"formula": "BaCaCoN2", "space_group": "C2/m", "property": "surface energy and band edges", "of": {"face": "(0 1 0)", "termination": "BaCaCoN2, with BaCaCoN2 at 2.48 Å beneath it as cut"}, "method": {"name": "r²SCAN on a slab, with HSE06 for the band edges that are marked so", "program": "dft", "known_error": "Magnets with a gap are untested, and on ten faces of other crystals ionisation energies were on average 0.8 eV too low in r²SCAN and 0.4 eV off in HSE06, and up to 1.7 and 1.1 too low."}, "notes": ["Those differ slightly, which adds to the error of any difference between the runs, and can by itself fail a check.", "The slab was started in the crystal's magnetic order, and no other was tried at the face.", "The band edges are the crystal's own, and leave out the face's states in the gap.", "The moments are sizes, for each element's outermost atoms, however deep those lie. Each is within a sphere whose radius is about 0.4 of its atom's shortest bond, so a change in that bond at the face changes the value by that alone.", "The cut breaks 5.2 Ba–N (2.70 Å) and 5.2 Ca–N (2.52 Å) bonds per nm², for the two new faces together.", "The slab's atoms weren't shaken in DFT, so any distortion that orders the orbitals at the face may have been missed. In our tests with a U on six faces whose ions have a choice of orbitals, shaking lowered two surface energies, by 12 and 23%.", "The slab is bare and stoichiometric. A learned potential (PET-OMat) chose its cut and starting positions, from which r²SCAN relaxed it, with its middle held. A reconstruction may have been missed.", "The remaining notes are on the crystal's structure and ground state.", "r²SCAN can choose the wrong magnetic order, or give one to a crystal that really has none."], "caution": "The crystal's structure or ground state is in some doubt; see the notes after the results.", "structure": {"cell": {"a": 12.261, "b": 4.959, "c": 8.224, "beta": 130.26}, "sites": [["Ba", "4i", 0.0839, 0, 0.3607], ["Ca", "4i", 0.3094, 0, 0.1632], ["Co", "4i", 0.3733, 0, 0.8794], ["N", "4i", 0.1929, 0, 0.7877], ["N", "4i", 0.4878, 0, 0.8111]], "relaxed_in": "r²SCAN", "starting_structure": "a calculated one, made by putting other elements into a structure from the Materials Project or the Crystallography Open Database and relaxing it with the learned potential PET-OMat", "slab": {"atoms": 80, "thickness_A": 19.8, "surface_cell": {"a": 8.22, "b": 9.36, "gamma": 88.2}}}, "values": {"surface_energy_J_per_m2": 0.67, "ionisation_energy_eV": 2.81, "electron_affinity_eV": 2.43, "ionisation_energy_hse06_eV": 3.64, "electron_affinity_hse06_eV": 2.03, "gap_at_face_eV": 0.2, "empty_surface_states_below_conduction_bottom_eV": 0.19, "tensile_surface_stress_averaged_over_directions_N_per_m": 0.7, "outer_atoms_move_out_from_slab_middle_A": {"Ba": 0.12, "Ca": -0.04, "Co": -0.12, "N": {"least": -0.21, "greatest": -0.07}}, "moment_within_spheres_of_topmost_atoms_μB": {"Co": {"least": 1.47, "greatest": 1.87}}, "their_moment_within_spheres_in_the_crystal_μB": {"Co": 1.62}}, "ground_state": {"method": "r²SCAN", "program": "dft", "energy_above_hull_meV_per_atom": 55, "magnetic_order": "antiferromagnetic"}, "notes_on_the_results": {"notes": ["The remaining notes are on the crystal's structure and ground state.", "Without a U, the gap in r²SCAN of a compound with moments on an open d shell can be several times too narrow."]}, "run_times": {"this_property": ["The learned potential PET-OMat, first guess at the structure, which DFT may not use (10 atoms): 8 s on 4 vCPUs (Intel Xeon).", "The learned potential PET-OMat, screening and relaxations of candidate slabs, 3 runs (at most 96 atoms): from 23 s (1 face) to 5.6 min (13 faces) on 16 vCPUs, summing to 7.1 min.", "r²SCAN relaxation in a fixed cell, with its SCF unconverged (20 atoms, 25 k-points, spin-polarised, cell with vacuum): 8.3 min on 4 vCPUs (AMD EPYC).", "r²SCAN relaxation in a fixed cell (20 atoms, 25 k-points, spin-polarised, cell with vacuum, 7 steps): 14 min on 16 vCPUs (Intel Xeon).", "r²SCAN relaxation in a fixed cell, 5 runs (spin-polarised, cell with vacuum): from 51 s (20 atoms, 64 k-points, 4 steps) to 5.2 min (50 atoms, 15 k-points, 6 steps) on 16 vCPUs, summing to 13 min.", "r²SCAN single point (20 atoms, 121 k-points, spin-polarised, cell with vacuum): 19 s on one H100 GPU.", "r²SCAN single point, 2 runs (spin-polarised, cell with vacuum): 36 s (20 atoms, 25 k-points) and 11 min (30 atoms, 121 k-points) on 16 vCPUs.", "r²SCAN single point, 2 runs (spin-polarised): 6 s (10 atoms, 11×11×11 k-mesh) and 8 s (50 atoms, 12 k-points, cell with vacuum) on one H100 GPU.", "r²SCAN single point (10 atoms, 168 k-points, spin-polarised): 2.6 min on 4 vCPUs (AMD EPYC 7R43).", "r²SCAN single point (10 atoms, 192 k-points, spin-polarised): 19 s on 16 vCPUs (Intel Xeon).", "r²SCAN single point with band energies (30 atoms, 121 k-points, bands at 26 k-points, spin-polarised, cell with vacuum): 15 min on 16 vCPUs (Intel Xeon).", "HSE06 single point with band energies (10 atoms, 45 k-points, bands at 4 k-points, spin-polarised): 76 s on 16 vCPUs (Intel Xeon).", "r²SCAN single point with band energies, 2 runs (10 atoms, bands at 1 k-point, spin-polarised): 27 s (45 k-points) and 50 s (108 k-points) on 4 vCPUs (Intel Xeon).", "r²SCAN single point with band energies, 2 runs (spin-polarised, cell with vacuum): 6.6 min (50 atoms, 24 k-points, bands at 22 k-points) and 8.4 min (80 atoms, 12 k-points, bands at 17 k-points) on 16 vCPUs (Intel Xeon).", "HSE06 single point, 3 runs (spin-polarised, cell with vacuum): from 1.9 min (20 atoms, 25 k-points) to 6.9 min (30 atoms, 8 k-points) on 16 vCPUs, summing to 15 min.", "r²SCAN relaxation in a fixed cell (50 atoms, 9 k-points, spin-polarised, cell with vacuum, 6 steps): 2.0 min on 16 vCPUs (AMD EPYC).", "r²SCAN single point, 5 runs (spin-polarised, cell with vacuum): from 31 s (30 atoms, 24 k-points) to 98 s (80 atoms, 12 k-points) on 16 vCPUs, summing to 4.6 min.", "Together these used 28 vCPU-hours and 33 s of an H100.", "These runs were for 3 cuts of its faces together."]}}